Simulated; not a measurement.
{"formula": "Sc3SnCN", "space_group": "P-3m1", "property": "plasma frequency and Fermi velocity", "method": {"name": "r²SCAN", "program": "The DFT code and BoltzTraP2 26.3.1", "known_error": "In our tests on 28 metals, its plasma frequencies missed the measured ones by 13% in the median and were mostly too high, most of all in the magnets Fe and FeSn, at 1.7 and 2.6 times the measured."}, "notes": ["BoltzTraP2 interpolated the bands from 355 irreducible k-points. The sums over the Fermi surface are at 300 K, without spin–orbit coupling. The plasma frequency is Drude's, unscreened. All electrons are taken to have one mean free path λ, which isn't calculated. Correlations that make electrons heavier are left out.", "These are the figures of the magnetic order that is given, and can change much with that order."], "caution": "The crystal's structure or ground state is in some doubt; see the notes after the results.", "values": {"plasma_frequency_eV": 3.83, "rms_fermi_velocity_1e5_m_per_s": 5.27, "resistivity_times_mean_free_path_1e-16_ohm_m2": 21.6, "lowest_plasma_frequency_eV": 0.25, "highest_plasma_frequency_eV": 4.68, "resistivity_times_mean_free_path_along_best_axis_1e-16_ohm_m2": 14.4, "resistivity_times_mean_free_path_along_worst_axis_1e-16_ohm_m2": null, "spin_polarisation_of_current_percent": 0}, "structure": {"cell": {"a": 3.298, "c": 20.179}, "sites": [["Sc", "1a", 0, 0, 0], ["Sc", "1b", 0, 0, 0.5], ["Sc", "2d", "1/3", "2/3", 0.1213], ["Sc", "2d", "1/3", "2/3", 0.3739], ["Sn", "2c", 0, 0, 0.2438], ["C", "2d", "1/3", "2/3", 0.5715], ["N", "2d", "1/3", "2/3", 0.9343]], "relaxed_in": "r²SCAN", "starting_structure": "a calculated one from the Open Quantum Materials Database"}, "ground_state": {"method": "r²SCAN", "program": "dft", "energy_above_hull_meV_per_atom": 80, "magnetic_order": "ferromagnetic", "kind_of_order_is_decided_in_this_method": false}, "notes_on_the_results": {"notes": ["The plasma frequency is 4.68 eV in the ab plane and 0.25 along c, with a root mean square of 3.83.", "The resistivity times λ is 14.4 × 10⁻¹⁶ Ω m² in the ab plane and 4800 along c, with a harmonic mean of 21.6. A product of over 999 isn't given as a value, since it is only rough, and the k-mesh's noise can make it far too low.", "The mean plasma frequency is 2.71 eV for the majority spin and 2.71 eV for the minority spin, which add in squares. In these sums the two spins have 0.09 and 0.23 states per eV and atom, with root-mean-square velocities of 6.86 and 4.44 × 10⁵ m/s. With one relaxation time, the current's spin polarisation is 0%.", "The remaining notes are on the crystal's structure and ground state.", "The magnetic order is undecided, since no order with opposed spins was tried. DFT often gives a metal weak moments that the real one lacks, so this one's may not be real."]}, "run_times": {"this_property": ["r²SCAN single point with band energies, 5 runs (12 atoms, 450 k-points, spin-polarised): from 15 s (bands at 54 k-points) to 43 s (bands at 320 k-points) on 16 vCPUs (AMD EPYC), summing to 2.6 min.", "BoltzTraP2, band interpolation and Boltzmann transport, 3 runs (12 atoms, 12 bands): from 13 s (355 irreducible k-points) to 15 s (54 irreducible k-points) on 4 vCPUs (AMD EPYC), summing to 42 s.", "Together these used 45 vCPU-minutes."]}}